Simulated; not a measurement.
{"formula": "Y2Pt7Al12", "space_group": "P-6", "property": "plasma frequency and Fermi velocity", "method": {"name": "r²SCAN", "program": "The DFT code and BoltzTraP2 26.3.1", "known_error": "In our tests on 28 metals, its plasma frequencies missed the measured ones by 13% in the median and were mostly too high, most of all in the magnets Fe and FeSn, at 1.7 and 2.6 times the measured."}, "notes": ["BoltzTraP2 interpolated the bands from 216 irreducible k-points. The sums over the Fermi surface are at 300 K, without spin–orbit coupling. The plasma frequency is Drude's, unscreened. All electrons are taken to have one mean free path λ, which isn't calculated. Correlations that make electrons heavier are left out."], "structure": {"cell": {"a": 9.883, "c": 4.146}, "sites": [["Y", "1a", 0, 0, 0], ["Y", "1d", "1/3", "2/3", 0.5], ["Pt", "1e", "2/3", "1/3", 0], ["Pt", "3j", 0.0338, 0.4553, 0], ["Pt", "3k", 0.243, 0.2291, 0.5], ["Al", "3j", 0.1396, 0.7528, 0], ["Al", "3j", 0.375, 0.1976, 0], ["Al", "3k", 0.0232, 0.2841, 0.5], ["Al", "3k", 0.5358, 0.415, 0.5]], "relaxed_in": "r²SCAN", "starting_structure": "a calculated one from the Alexandria database"}, "values": {"plasma_frequency_eV": 3.43, "rms_fermi_velocity_1e5_m_per_s": 6.21, "resistivity_times_mean_free_path_1e-16_ohm_m2": 27.1, "lowest_plasma_frequency_eV": 2.04, "highest_plasma_frequency_eV": 5.2, "resistivity_times_mean_free_path_along_best_axis_1e-16_ohm_m2": 12.4, "resistivity_times_mean_free_path_along_worst_axis_1e-16_ohm_m2": 65.6}, "ground_state": {"method": "r²SCAN", "program": "dft", "energy_above_hull_meV_per_atom": 22, "magnetic_order": "none"}, "notes_on_the_results": {"notes": ["The plasma frequency is 2.04 eV in the ab plane and 5.20 along c, with a root mean square of 3.43. On their own k-mesh, these sums have 0.20 states per eV and atom at the Fermi level.", "The resistivity times λ is 65.6 × 10⁻¹⁶ Ω m² in the ab plane and 12.4 along c, with a harmonic mean of 27.1."]}, "run_times": {"this_property": ["r²SCAN single point with band energies, 5 runs (21 atoms, 160 k-points): from 16 s (bands at 30 k-points) to 56 s (bands at 320 k-points) on 16 vCPUs (AMD EPYC), summing to 2.9 min.", "BoltzTraP2, band interpolation and Boltzmann transport, 3 runs (21 atoms, 9 bands): from 3 s (30 irreducible k-points) to 4 s (216 irreducible k-points) on 4 vCPUs (AMD EPYC), summing to 10 s.", "Together these used 47 vCPU-minutes."]}}